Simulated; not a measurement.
{"formula": "RbCa2NpBr8", "space_group": "P2/m", "property": "effective masses", "method": {"name": "r²SCAN+rVV10 without spin–orbit coupling or phonons, as the bare bands' conductivity masses, averaged over each edge's carriers at 300 K", "program": "The DFT code and BoltzTraP2 26.3.1"}, "notes": ["A carrier's mass is the harmonic mean over directions.", "The distance to the next band is the least at one k-point, among the states within 0.1 eV of the edge.", "The moments are held in their order, which a real crystal may have lost at 300 K. Another order, even of nearly the same energy, can halve or double a heavy mass.", "Values are capped at 50 mₑ. A heavier mass is only rough, and the interpolation's noise can make it far too light.", "In reality an actinide's 5f bands are much changed by spin–orbit coupling and by correlation, which are left out, so the figures for any edge that is made of them are only a rough guide.", "The remaining notes are on the crystal's structure and ground state.", "A partly filled 5f shell has several states in r²SCAN, and a calculation can end in one that is up to 0.1 eV per atom above the lowest, with another gap and another ranking of the magnetic orders.", "The ground state's moments on neptunium are the spins alone, without the orbital moments that spin–orbit coupling brings. The real moments on neptunium, and their order, may be quite different, or they may vanish.", "r²SCAN puts the filled 5f levels of neptunium too high and the empty ones too low, so the real gap may be much wider than r²SCAN's, as it was by 1.5 to 2 eV in our tests of three dioxides.", "With spin–orbit coupling a gap in r²SCAN+rVV10 is usually too narrow, so it needn't be nearer the real one than the gap without.", "r²SCAN+rVV10 can choose the wrong magnetic order, or give one to a crystal that really has none."], "caution": "Some of these results are doubtful; see the notes after them.", "structure": {"cell": {"a": 6.785, "b": 8.997, "c": 6.966, "beta": 90.51}, "sites": [["Rb", "1a", 0, 0, 0], ["Ca", "2l", 0.5, 0.2455, 0.5], ["Np", "1b", 0, 0.5, 0], ["Br", "2m", 0.2629, 0, 0.6156], ["Br", "2n", 0.2567, 0.5, 0.6567], ["Br", "4o", 0.265, 0.2815, 0.156]], "relaxed_in": "r²SCAN+rVV10", "starting_structure": "a calculated one from the Alexandria database"}, "values": {"electron_mass_mₑ": "over 50", "electron_masses_by_direction_mₑ": {"at 7° from [10−1]": "over 50", "at 8° from [101]": "over 50", "along b": "over 50"}, "electron_density_of_states_mass_mₑ": 16, "effective_density_of_conduction_states_at_300_K_per_cm3": 1.6e+21, "distance_to_the_next_conduction_band_of_its_spin_eV": 0.11, "hole_mass_mₑ": 18, "hole_masses_by_direction_mₑ": {"at 7° from a": 7.6, "at 7° from the normal to the ab plane": 26, "along b": "over 50"}, "hole_density_of_states_mass_mₑ": 6.4, "effective_density_of_valence_states_at_300_K_per_cm3": 4e+20, "distance_to_the_next_valence_band_of_its_spin_eV": 0.04}, "ground_state": {"method": "r²SCAN+rVV10", "program": "dft", "energy_above_hull_meV_per_atom": 81, "magnetic_order": "antiferromagnetic", "kind_of_order_is_decided_in_this_method": false}, "notes_on_the_results": {"notes": ["Electrons: 120 mₑ at 7° from [10−1], 900 at 8° from [101] and over 100000 along b, with a harmonic mean of 310. Their density-of-states mass, with all bands and valleys, is 15.9 mₑ. At the edge's own wavevector, the next band of its spin lies 0.16 eV higher. Among the states within 0.1 eV of the edge, that vertical distance falls to about 0.11 eV.", "Holes: 7.63 mₑ at 7° from a, 25.9 at 7° from the normal to the ab plane and over 100000 along b, with a harmonic mean of 17.7. Their density-of-states mass, with all bands and valleys, is 6.38 mₑ. At the edge's own wavevector, the next band of its spin lies 0.17 eV lower. Among the states within 0.1 eV of the edge, that vertical distance falls to about 0.04 eV.", "The gap of these bands, 1.88 eV, is well under HSE06's, 3.76, so their edges may be other states than the real ones, or have other shapes.", "The magnetic cell is twice as large as the crystal's primitive cell. That folds the bands, so the next band can be the same one, brought from another wavevector.", "The remaining notes are on the crystal's structure and ground state.", "The magnetic order is undecided, since the states that were compared may fill their orbitals differently."], "on_the_method": {"known_error": "We have no test on magnets or on bands as narrow as its electrons' and holes', whose masses depend strongly on the functional, and whose real carriers often hop as small polarons."}}, "run_times": {"this_property": ["r²SCAN+rVV10 single point with band energies, 7 runs (24 atoms, 60 k-points, spin-polarised): from 2.0 min (bands at 24 k-points) to 17 min (bands at 48 k-points) on 16 vCPUs, summing to 58 min.", "BoltzTraP2, band interpolation and Boltzmann transport (24 atoms, 14 bands, 32 irreducible k-points): 3 s on 4 vCPUs (AMD EPYC).", "Together these used 15 vCPU-hours."]}}